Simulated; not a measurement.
{"material": "amorphous Si₄₈Te₅₂", "nominal_atomic_percent": {"Si": 48.0, "Te": 52.0}, "how_its_cells_were_made": "A learned potential (a NEP) cooled 6 melts of about 100 atoms (starting temperature 1200 K) at 0.7 K/ps, under 0.3 GPa, and another, PET-MAD, annealed them. VASP, in r²SCAN+rVV10 without spin, then relaxed each glass's atoms and volume at 0 K. The melts were cooled under a load, which was chosen to bring six trial glasses near their measured densities. So fast a quench leaves more disorder than a real glass has, and the composition may really crystallise or unmix.", "cells": 6, "density": {"method": "The volume that VASP's r²SCAN+rVV10 gave after the learned potential's quench.", "known_error": "It was about 4% under the measured density in 32 chalcogenide glasses and films.", "g_per_cm3": 4.1}, "thermal_conductivity": {"method": "Calculated by the harmonic theory of Allen and Feldman, in r²SCAN+rVV10 without spin, by our plane-wave PAW DFT code. That relaxed each cell's atoms again at its volume, to 0.003 eV/Å, and found its force constants by perturbation theory, at 300 eV and Γ. They were interpolated to 4×4×4 wavevectors, with the long-ranged forces of the Born charges. Those forces are left out in cell 1, where the filled and empty levels at that k-point, which may be a defect's, lie within 0.5 eV, and the levels there are smeared by 0.05 eV. A mode's diffusivity sums its couplings to the others by the heat flux, and we gave that sum's delta function a Gaussian's standard deviation of 0.44 to 0.48 meV, which is four spacings of the lower half of the modes. The modes have Bose–Einstein statistics, and the structure is frozen at every temperature. Anharmonicity, the long free paths of sound waves, any electrons' heat and a film's interfaces are left out.", "known_error": "It usually reads low, and it failed its check on changes. For about 35 chalcogenide glasses and films at room temperature, it gave a median of about 0.75 of the measured value, and 0.6 to 1.15 for eight in ten. Most bulk selenides read about 0.7, as did Ge₂Sb₂Te₅, the best-measured film, while one laboratory's films and two Te-rich glasses mostly read high. It followed the changes among bulk Ge–Ga–Se glasses, but among like tellurides it did worse than assuming none. Other temperatures are unchecked, and many such glasses soften or crystallise below 600 K.", "numerical_tests": "In tests on about ten chalcogenide cells, another k-point moved the value at 300 K by up to 4%, and the recommended 500 eV by about 1% at most. Leaving out the Born charges' forces lowered it by 2 to 6%. VASP's force constants, with our own sum, gave 7% more in one cell. Twice the atoms moved GeSe₂'s by −1 ± 3%.", "at_300_k_w_per_m_k": 0.142, "its_standard_error_over_the_cells": 0.005, "by_cell_at_300_k_w_per_m_k": {"1": 0.145, "2": 0.147, "3": 0.154, "4": 0.131, "5": 0.149, "6": 0.125}, "thermal_diffusivity_at_300_k_mm2_per_s": 0.123, "by_temperature_w_per_m_k": {"100 K": 0.12, "150 K": 0.13, "200 K": 0.136, "250 K": 0.14, "300 K": 0.142, "400 K": 0.144, "500 K": 0.145, "600 K": 0.146}}, "minimum_thermal_conductivity": {"method": "Cahill and Pohl's formula, for comparison, with the speeds of sound from Voigt's averages of VASP's r²SCAN+rVV10 elastic constants. For those a learned potential proposed how the ions follow a strain.", "known_error": "It reads high. For about 35 chalcogenides, the value at 300 K was a median 1.3 times the measured one, and 1.1 to 2.1 for eight in ten. Such cells' Young's moduli average about 14% under the measured ones, so the speeds are probably a little low.", "longitudinal_and_transverse_speeds_km_per_s": [2.8, 1.57], "at_300_k_w_per_m_k": 0.32, "at_high_temperature_w_per_m_k": 0.33}, "thermodynamics": {"method": "Our harmonic sums over the same r²SCAN+rVV10 modes of our DFT code, at constant volume.", "known_error": "They weren't checked against measurements. They leave out anharmonicity, expansion, the glass transition and the configurational entropy.", "heat_capacity_j_per_g_k": {"100 K": 0.181, "150 K": 0.224, "200 K": 0.252, "250 K": 0.269, "300 K": 0.28, "400 K": 0.293, "500 K": 0.3, "600 K": 0.303}, "vibrational_entropy_at_300_k_j_per_k_and_mole_of_atoms": 36.1, "zero_point_energy_mev_per_atom": 37.3}, "vibrations": {"method": "Our sums over the same harmonic r²SCAN+rVV10 modes and Allen–Feldman diffusivities of our DFT code, with the cells pooled. A participation ratio is 1 where all atoms share a mode's energy equally.", "known_error": "They weren't checked against measurements. In four cells of various glasses, VASP's wavenumbers agreed within about 5 cm⁻¹ (root mean square). So small a cell describes the lowest band poorly, and overstates a localised mode's participation ratio.", "columns": ["per cent of the modes", "their mean diffusivity in mm²/s", "per cent of the conductivity at 300 K", "their mean participation ratio at Γ", "per cent of the infrared intensity at Γ, by the Born charges of cells 2, 3, 4, 5 and 6"], "by_wavenumber_per_cm": {"0 to 50": [14.3, 0.301, 38.9, 0.25, 1.6], "50 to 100": [25.7, 0.163, 37.5, 0.31, 5.3], "100 to 150": [11.8, 0.07, 7.3, 0.23, 4.4], "150 to 200": [5.4, 0.065, 3.0, 0.18, 5.6], "200 to 250": [4.5, 0.056, 2.1, 0.18, 8.7], "250 to 300": [6.2, 0.035, 1.7, 0.15, 16.2], "300 to 350": [9.8, 0.06, 4.3, 0.14, 32.7], "350 to 400": [9.3, 0.056, 3.6, 0.13, 15.5], "400 to 450": [5.5, 0.028, 1.0, 0.12, 6.3], "450 to 500": [6.0, 0.017, 0.6, 0.09, 3.2], "500 to 550": [1.5, 0.003, 0.0, 0.04, 0.6]}}, "dielectric_response": {"method": "Perturbation theory in r²SCAN+rVV10 by our DFT code, on one shifted k-point, with the ions' part from the harmonic modes at Γ. One soft mode can dominate that part in a cell, so these are medians over cells 2, 3, 4, 5 and 6.", "known_error": "These weren't checked against measurements, and defect levels in a quenched cell's gap can inflate them. In 99 chalcogenide cells the electronic constant was a median 6% above that of a method in VASP, and the static one 9%. In cells 3, 4 and 5, the program warned that the k-points may be too few for this response.", "electronic_dielectric_constant": 9.56, "static_dielectric_constant": 12.1, "mean_born_charges_e": {"Si": 1.01, "Te": -0.93}}, "run_times": ["r²SCAN+rVV10 relaxation, perturbation theory and Allen–Feldman sums in our DFT code (100 atoms): 741 s on 16 vCPUs (AMD EPYC).", "r²SCAN+rVV10 relaxation, perturbation theory with a field and Allen–Feldman sums in our DFT code, 5 runs (100 atoms): 675 to 900 s each on 16 vCPUs (AMD EPYC)."]}